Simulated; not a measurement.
{"formula": "Ca2IrPd3As4", "space_group": "P-4m2", "property": "relaxed structure and formation energy", "method": {"name": "r²SCAN", "program": "dft", "known_error": "On compounds other than oxides and halides in our tests, it missed measured formation enthalpies by 0.06 eV per atom and volumes by 1.6% on average. Its competing phases and elements may have used any of our builds. Put on one zero, their energies agreed within 0.13 meV per atom in nine of ten, but about one magnetic run in fifty ended in another state."}, "notes": ["A learned potential took the relaxation's first steps, and DFT finished it. No distortion of lower symmetry was looked for, except any that an order of spins or orbitals brings, so the crystal may be unstable against one.", "The values with spin–orbit coupling rest on a further run, with no atom moved. All the others leave it out.", "The hull is built from a list of measured and predicted phases of these elements, in the same method. Most of those were relaxed by a learned potential and then loosely by DFT, which in a few left the potential's cell as it was.", "In our tests the cohesive energies of 22 transition metals missed by 0.4 eV per atom on average, and a compound carries its elements' errors in proportion.", "The states at the Fermi level are averaged over about 0.1 eV.", "A label such as Pd1 counts that element's sites, in the structure's order.", "Our list of phases has no other structure of this formula, so none was compared."], "structure": {"cell": {"a": 4.289, "c": 10.221}, "sites": [["Ca", "2g", 0, 0.5, 0.2509], ["Ir", "1a", 0, 0, 0], ["Pd", "1b", 0.5, 0.5, 0], ["Pd", "2g", 0, 0.5, 0.6333], ["As", "1c", 0.5, 0.5, 0.5], ["As", "1d", 0, 0, 0.5], ["As", "2g", 0, 0.5, 0.8703]], "relaxed_in": "r²SCAN", "before_relaxation": {"source": "a calculated one from the Alexandria database", "space_group": "P-4m2", "cell": {"a": 4.317, "c": 10.345}, "sites": [["Ca", "2g", 0, 0.5, 0.2471], ["Ir", "1a", 0, 0, 0], ["Pd", "1b", 0.5, 0.5, 0], ["Pd", "2g", 0, 0.5, 0.6354], ["As", "1c", 0.5, 0.5, 0.5], ["As", "1d", 0, 0, 0.5], ["As", "2g", 0, 0.5, 0.8716]]}}, "values": {"formation_energy_eV_per_atom": -0.716, "energy_above_hull_meV_per_atom": 117, "cohesive_energy_eV_per_atom": 4.22, "band_gap_eV": 0.0, "states_at_fermi_level_per_eV_per_atom": 0.46, "unenhanced_sommerfeld_coefficient_mJ_per_K2_per_mol_of_atoms": 1.09, "density_g_per_cm3": 7.87, "volume_Å3_per_atom": 18.8, "magnetic_order": "none", "formation_energy_with_spin_orbit_eV_per_atom": -0.714, "band_gap_with_spin_orbit_eV": 0.0, "states_at_fermi_level_with_spin_orbit_per_eV_per_atom": 0.45, "dimensions_of_bonding": 3, "is_polar": false, "nearest_neighbours_Å": {"Pd–As": 2.42, "Ir–As": 2.52, "Ca–Pd": 3.26}, "neighbours": {"Ca": "6 Pd (4 at 3.26 and 2 at 3.34 Å), 8 As (4 at 3.28 and 4 at 3.33 Å) and 2 Ir at 3.34 Å [1 more As at 3.89 Å]", "Ir": "4 As at 2.52 Å, 4 Pd at 3.03 Å and 4 Ca at 3.34 Å [IrAs₄ tetrahedron, angles 106 to 117°]", "Pd1": "4 As at 2.52 Å, 4 Ir at 3.03 Å and 4 Ca at 3.34 Å [PdAs₄ tetrahedron, angles 106 to 117°]", "Pd2": "5 As (1 at 2.42 and 4 at 2.54 Å) and 4 Ca at 3.26 Å [distorted PdAs₅ square pyramid]", "As1 and As2": "4 Pd at 2.54 Å, 4 As at 3.03 Å and 4 Ca at 3.33 Å", "As3": "3 Pd (1 at 2.42 and 2 at 2.52 Å), 2 Ir at 2.52 Å and 4 Ca at 3.28 Å"}, "lowest_mixture_of_other_formulas": [{"formula": "CaPdAs", "space_group": "P-6m2", "share_of_atoms": 0.45, "formation_energy_eV_per_atom": -1.058, "structure_is_by_analogy": true}, {"formula": "CaPd3As2", "space_group": "C2/m", "share_of_atoms": 0.3, "formation_energy_eV_per_atom": -0.775, "structure_is_from": "Alexandria"}, {"formula": "IrAs2", "space_group": "P2_1/c", "share_of_atoms": 0.225, "formation_energy_eV_per_atom": -0.555, "structure_is_from": "the Materials Project"}, {"formula": "Ir", "share_of_atoms": 0.025}], "energy_above_that_mixture_meV_per_atom": 117}, "notes_on_the_results": {"notes": ["Through its 8 As, Ca shares faces with 4 Ca and 5 Pd, edges with 4 Ca, 2 Ir and 2 Pd, and corners with 4 Ca, 4 Ir and 8 Pd. Through its 4 As, Ir shares edges with 4 Ca and 4 Pd, and corners with 8 Ca, 4 Ir (Ir–As–Ir 117°) and 4 Pd. Through its 4 As, Pd1 shares edges with 4 Ca and 4 Ir, and corners with 8 Ca and 8 Pd (Pd–As–Pd 117 to 122°). Through its 5 As, Pd2 shares faces with 5 Ca, edges with 4 Pd, and corners with 4 Ca, 2 Ir and 6 Pd (Pd–As–Pd 115 to 122°).", "The formation energy is relative to fcc Ca, fcc Ir, fcc Pd (ferromagnetic in r²SCAN, unlike the real metal; the moments lower that metal by about 10 meV per Pd atom) and black As (not its usual form).", "No lower state came from starting with parallel or opposed spins."]}, "run_times": {"relaxation_and_ground_state": ["The learned potential PET-MAD, first guess at the structure, which DFT may not use (10 atoms): 10 s on 4 vCPUs (Intel Xeon).", "r²SCAN single point, 9 runs (10 atoms): from 9 s (192 k-points, light settings) to 43 s (64 k-points, spin-polarised) on 4 vCPUs, summing to 3.6 min.", "r²SCAN single point, 3 runs (20 atoms, spin-polarised, light settings): from 20 s (100 k-points) to 24 s (98 k-points) on 16 vCPUs (AMD EPYC), summing to 65 s.", "r²SCAN relaxation (10 atoms, 196 k-points, 5 steps): 34 s on 4 vCPUs (Intel Xeon).", "r²SCAN single point with band energies (10 atoms, 256 k-points, bands at 126 k-points): 10 s on 16 vCPUs (AMD EPYC).", "r²SCAN single point with density of states (10 atoms, 147 k-points, 1,176-point k-mesh for the density of states): 24 s on 4 vCPUs (AMD EPYC).", "r²SCAN+SOC single point with density of states (10 atoms, 147 k-points, 1,176-point k-mesh for the density of states): 29 s on 16 vCPUs (AMD EPYC).", "Together these used 47 vCPU-minutes."]}}